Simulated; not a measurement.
{"material": "amorphous Zn₇₃Sn₂₇ oxide", "family": "amorphous oxide semiconductors", "design": {"base": "Zn", "second": "Sn", "second_percent": 27, "third": null, "third_percent": 0, "fourth": null, "fourth_percent": 0}, "nominal_atomic_percent": {"O": 55.95, "Sn": 11.89, "Zn": 32.16}, "method": "One cell of this glass, which learned potentials quenched from the melt and DFT then relaxed. One cell's values scatter about the glass's. Springs kept the hot anions from pairing. So fast a quench leaves more disorder than a real glass has, and the composition may really crystallise or unmix. VASP then calculated the cells in r²SCAN+rVV10 at one k-point, without spin. A cell counts as relaxed if no force is over 0.15 eV/Å. A learned potential proposes how the ions follow a strain or a field, and directions in which it slides are pinned. That can leave one cell's modulus a fifth too high. The moduli are Voigt's averages, an upper bound. Neighbours are counted within 1.32 times the cation's usual distance to its three nearest anions, and their means are over the cations. The mean bond length averages each kind of bond's median. The formation energy is from the elements' crystals and molecules, whose runs had their own cutoff and k-meshes, with no correction. The electrons' responses are plain r²SCAN's. The spectrum is of independent electrons on a finer mesh, with the empty bands raised by HSE06's shift. Tauc's line is fitted where α is 30,000 to 200,000 per cm, and no gap is given where it ends well below the cells' lowest transitions. The index is at 633 nm, from ε∞ in a finite field, with that spectrum's dispersion.", "check_against_measurements": {"summary": "Against measurements on dense films and bulk glasses of oxides and oxynitrides, this method's mean error, and its root-mean-square error in a change, were: density 1% low and 5% (45 cases); Young's modulus 18% low and 21% (29 cases); index 1% high and 3% (34 cases); dielectric constant κ 3% low and 37% (76 cases); Tauc gap 13% low and 23% (31 cases, and 1 with no value). Over amorphous materials of all sorts, they were 1% high and 2% for 50 bond lengths, and 1% high and 13% for 53 coordination numbers. No formation energy or thermal conductivity was compared.", "properties": {"density": {"bar": "met", "least_change_taken_as_resolved": "12%"}, "Young's modulus": {"bar": "missed, with an error in a change of 21% (23% among films), against a bar of 11% and 64% for predicting no change", "least_change_taken_as_resolved": "26%"}, "refractive index": {"bar": "missed, with an error in a change of 4.1% among films, against a bar of 3.5% and 19% for predicting no change", "least_change_taken_as_resolved": "7%"}, "dielectric constant κ": {"bar": "missed, with an error in a change of 37% (45% among films), against a bar of 15% and 90% for predicting no change", "least_change_taken_as_resolved": "57%"}, "mean bond length": {"bar": "missed, with an error in a change of 2.7% among films, against a bar of 2% and 22% for predicting no change", "least_change_taken_as_resolved": "4%"}, "mean coordination number": {"bar": "missed, with an error in a change of 13% (15% among films), against a bar of 10% and 69% for predicting no change", "least_change_taken_as_resolved": "17%"}}}, "atoms_in_the_cell": {"O": 57, "Sn": 12, "Zn": 33}, "density_g_per_cm3": 5.866, "youngs_modulus_gpa": 87.552, "mean_coordination": 4.533, "mean_bond_length_angstrom": 2.007, "formation_energy_ev_per_atom": -1.604, "bulk_modulus_gpa": 95.579, "shear_modulus_gpa": 32.491, "failures": [], "structure_from_the_learned_potential": {"cubic_cell_side_angstrom": 10.867, "positions_angstrom": {"O": [[9.72, 7.941, 5.923], [7.663, 7.447, 10.201], [4.982, 6.352, 0.313], [2.693, 0.952, 10.754], [8.165, 1.507, 4.164], [4.212, 9.314, 0.662], [4.207, 2.316, 3.712], [0.486, 8.509, 2.52], [5.696, 1.321, 1.531], [4.084, 5.399, 3.616], [4.236, 3.851, 0.732], [0.729, 5.513, 3.657], [5.918, 5.258, 8.751], [2.262, 4.261, 5.6], [3.383, 7.871, 2.983], [10.533, 7.377, 9.297], [8.755, 1.646, 10.604], [9.994, 10.269, 9.775], [8.456, 6.857, 3.334], [8.933, 4.493, 8.842], [7.186, 2.745, 7.369], [2.832, 6.184, 9.115], [10.796, 0.995, 2.074], [9.342, 0.524, 6.921], [5.828, 1.115, 5.463], [5.878, 2.622, 9.95], [9.551, 3.999, 2.338], [1.864, 3.254, 1.933], [2.173, 9.457, 8.063], [3.762, 6.466, 6.671], [6.172, 10.368, 3.369], [3.814, 9.717, 5.68], [8.564, 9.627, 1.362], [6.763, 10.094, 10.236], [2.315, 1.281, 6.055], [0.224, 2.018, 8.335], [0.563, 10.563, 4.897], [7.659, 4.825, 0.536], [2.789, 10.712, 2.603], [4.91, 8.507, 9.037], [10.593, 2.596, 4.988], [8.158, 6.613, 7.343], [9.175, 4.903, 5.378], [2.149, 3.696, 9.171], [6.267, 7.912, 1.925], [9.079, 9.694, 4.171], [10.535, 4.649, 10.804], [4.559, 0.604, 8.441], [1.504, 7.618, 5.308], [1.821, 6.022, 1.013], [6.597, 5.291, 5.753], [6.898, 3.726, 3.263], [6.97, 9.902, 6.89], [4.302, 3.689, 6.997], [6.708, 8.192, 4.765], [0.509, 5.196, 7.284], [1.731, 8.817, 10.714]], "Sn": [[2.278, 8.876, 1.743], [6.191, 1.859, 3.509], [0.505, 4.701, 1.817], [0.29, 4.465, 5.329], [7.706, 8.827, 2.941], [5.891, 8.211, 10.833], [5.868, 4.579, 10.635], [7.462, 4.697, 7.52], [5.75, 9.933, 5.312], [8.027, 6.68, 5.317], [2.64, 4.862, 7.538], [0.058, 8.68, 4.422]], "Zn": [[3.608, 3.793, 2.636], [9.444, 1.05, 8.82], [4.761, 5.237, 5.419], [0.545, 9.226, 9.106], [5.974, 10.13, 8.481], [0.306, 1.293, 6.369], [3.182, 0.099, 7.249], [2.779, 8.207, 6.601], [3.543, 2.662, 5.483], [2.421, 6.491, 3.983], [4.678, 6.738, 8.418], [1.754, 1.805, 9.399], [4.743, 10.533, 2.036], [8.802, 9.661, 6.277], [7.758, 1.417, 6.134], [2.463, 0.023, 4.517], [6.936, 1.072, 10.866], [9.771, 0.165, 0.791], [4.319, 1.949, 0.119], [3.321, 9.721, 9.773], [8.955, 6.024, 10.087], [1.737, 1.334, 1.672], [9.052, 3.37, 0.451], [1.277, 6.897, 10.231], [10.815, 3.934, 8.884], [9.979, 0.716, 3.767], [4.788, 6.702, 2.331], [2.852, 4.858, 10.665], [5.372, 2.353, 8.0], [10.126, 6.752, 7.532], [8.777, 3.37, 4.086], [8.614, 9.058, 10.31], [7.869, 5.233, 2.428]]}}, "structure_relaxed_by_dft": {"cubic_cell_side_angstrom": 10.835, "positions_angstrom": {"O": [[9.686, 7.908, 5.918], [7.636, 7.409, 10.151], [4.955, 6.33, 0.296], [2.689, 0.918, 10.723], [8.123, 1.506, 4.142], [4.213, 9.276, 0.668], [4.172, 2.287, 3.678], [0.485, 8.464, 2.511], [5.687, 1.324, 1.527], [4.076, 5.376, 3.596], [4.221, 3.833, 0.728], [0.715, 5.517, 3.649], [5.887, 5.221, 8.715], [2.256, 4.248, 5.57], [3.391, 7.859, 2.999], [10.485, 7.379, 9.274], [8.733, 1.647, 10.582], [9.96, 10.254, 9.739], [8.461, 6.846, 3.339], [8.905, 4.46, 8.814], [7.17, 2.715, 7.352], [2.817, 6.182, 9.082], [10.761, 0.998, 2.076], [9.313, 0.524, 6.908], [5.779, 1.111, 5.442], [5.869, 2.605, 9.918], [9.522, 3.999, 2.341], [1.844, 3.258, 1.911], [2.163, 9.442, 8.034], [3.757, 6.446, 6.639], [6.163, 10.325, 3.35], [3.791, 9.679, 5.666], [8.564, 9.568, 1.346], [6.762, 10.059, 10.207], [2.305, 1.287, 6.035], [0.231, 2.014, 8.314], [0.565, 10.51, 4.906], [7.638, 4.812, 0.542], [2.779, 10.677, 2.595], [4.895, 8.495, 8.997], [10.56, 2.581, 4.967], [8.112, 6.595, 7.339], [9.145, 4.889, 5.381], [2.176, 3.678, 9.142], [6.277, 7.846, 1.913], [9.047, 9.672, 4.167], [10.502, 4.656, 10.768], [4.524, 0.599, 8.453], [1.483, 7.572, 5.314], [1.821, 6.042, 1.016], [6.584, 5.25, 5.719], [6.856, 3.735, 3.247], [6.951, 9.894, 6.856], [4.294, 3.677, 6.965], [6.67, 8.149, 4.752], [0.513, 5.179, 7.268], [1.72, 8.82, 10.68]], "Sn": [[2.281, 8.832, 1.736], [6.161, 1.864, 3.495], [0.499, 4.719, 1.809], [0.288, 4.455, 5.311], [7.688, 8.798, 2.928], [5.878, 8.184, 10.795], [5.854, 4.558, 10.603], [7.437, 4.669, 7.493], [5.721, 9.892, 5.284], [7.992, 6.665, 5.316], [2.636, 4.851, 7.511], [0.05, 8.637, 4.41]], "Zn": [[3.586, 3.781, 2.62], [9.392, 1.074, 8.796], [4.751, 5.214, 5.393], [0.546, 9.237, 9.061], [5.968, 10.108, 8.455], [0.305, 1.278, 6.363], [3.18, 0.104, 7.215], [2.757, 8.177, 6.599], [3.534, 2.654, 5.452], [2.427, 6.469, 3.991], [4.673, 6.725, 8.387], [1.773, 1.793, 9.359], [4.725, 10.507, 2.035], [8.792, 9.63, 6.277], [7.717, 1.386, 6.114], [2.454, 0.023, 4.501], [6.916, 1.065, 10.829], [9.75, 0.159, 0.787], [4.3, 1.937, 0.114], [3.321, 9.738, 9.756], [8.937, 5.995, 10.062], [1.736, 1.331, 1.677], [9.021, 3.36, 0.472], [1.282, 6.911, 10.18], [10.789, 3.92, 8.858], [9.958, 0.727, 3.775], [4.773, 6.672, 2.315], [2.85, 4.864, 10.638], [5.344, 2.343, 7.977], [10.087, 6.726, 7.52], [8.736, 3.368, 4.08], [8.623, 8.998, 10.256], [7.843, 5.246, 2.425]]}}, "run_times": ["melt and quench on the learned potential PET-MAD-S 1.6 (with VASP's single points, to correct its pressure), 6 runs (100 to 102 atoms): 2,465 to 5,150 s each on 16 vCPUs (AMD EPYC, Intel Xeon).", "r²SCAN+rVV10 relaxation in VASP, 6 runs (100 to 102 atoms): 605 to 1,418 s each on 16 vCPUs (AMD EPYC, Intel Xeon).", "r²SCAN response to a field in VASP, 4 runs (100 to 102 atoms): 1,696 to 3,250 s each on 16 vCPUs (AMD EPYC, Intel Xeon).", "r²SCAN+rVV10 force constants in VASP, 4 runs (100 to 102 atoms): 1,642 to 2,491 s each on 16 vCPUs (AMD EPYC, Intel Xeon).", "r²SCAN+rVV10 elastic constants in VASP, 6 runs (100 to 102 atoms): 2,445 to 3,150 s each on 16 vCPUs (AMD EPYC, Intel Xeon).", "HSE06 levels in VASP, 4 runs (100 to 102 atoms): 206 to 324 s each on 16 vCPUs (AMD EPYC, Intel Xeon).", "r²SCAN optical spectrum in VASP, 4 runs (100 to 102 atoms): 1,761 to 2,195 s each on 16 vCPUs (AMD EPYC, Intel Xeon)."]}